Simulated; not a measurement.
{"formula": "Ba3CaTa2O9", "space_group": "P-3m1", "property": "relaxed structure and formation energy", "method": {"name": "r²SCAN", "program": "dft", "known_error": "On oxides and halides in our tests, it missed measured formation enthalpies by 0.07 eV per atom and volumes by 1% on average. Its competing phases and elements may have used any of our builds. Put on one zero, their energies agreed within 0.13 meV per atom in nine of ten, but about one magnetic run in fifty ended in another state."}, "notes": ["The values with spin–orbit coupling rest on a further run, with no atom moved. All the others leave it out.", "The hull is built from a list of measured and predicted phases of these elements, in the same method. Most of those were relaxed by a learned potential and then loosely by DFT, which in a few left the potential's cell as it was.", "In our tests the cohesive energies of 22 transition metals missed by 0.4 eV per atom on average, and a compound carries its elements' errors in proportion.", "A label such as Ba1 counts that element's sites, in the structure's order.", "The formation energy is relative to bcc Ba, fcc Ca, bcc Ta and O₂ molecules.", "Our list of phases has no other structure of this formula, so none was compared.", "The relaxed crystal is itself among the listed phases, one from the Materials Project.", "In a wide-gap oxide of Ti, V, Nb, Ta, Mo or W, the gap in r²SCAN is typically 0 to 15% below the measured edge of absorption, by our tests."], "caution": "Some of these results are doubtful; see the notes after them.", "structure": {"cell": {"a": 5.908, "c": 7.298}, "sites": [["Ba", "1a", 0, 0, 0], ["Ba", "2d", "1/3", "2/3", 0.3324], ["Ca", "1b", 0, 0, 0.5], ["Ta", "2d", "1/3", "2/3", 0.8316], ["O", "3e", 0.5, 0, 0], ["O", "6i", 0.1772, 0.8228, 0.687]], "relaxed_in": "r²SCAN", "before_relaxation": {"source": "a calculated one from the Materials Project", "space_group": "P-3m1", "cell": {"a": 5.973, "c": 7.368}, "sites": [["Ba", "1a", 0, 0, 0], ["Ba", "2d", "1/3", "2/3", 0.3323], ["Ca", "1b", 0, 0, 0.5], ["Ta", "2d", "1/3", "2/3", 0.8317], ["O", "3e", 0.5, 0, 0], ["O", "6i", 0.1772, 0.8228, 0.6868]]}}, "values": {"formation_energy_eV_per_atom": -3.345, "energy_above_hull_meV_per_atom": 0, "cohesive_energy_eV_per_atom": 6.66, "band_gap_eV": 3.86, "gap_is_direct": false, "least_direct_gap_eV": 4.01, "density_g_per_cm3": 7.21, "volume_Å3_per_atom": 14.71, "magnetic_order": "none", "formation_energy_with_spin_orbit_eV_per_atom": -3.343, "band_gap_with_spin_orbit_eV": 3.78, "least_direct_gap_with_spin_orbit_eV": 3.92, "dimensions_of_bonding": 3, "is_polar": false, "nearest_neighbours_Å": {"Ta–O": 1.91, "Ca–O": 2.27, "Ba–O": 2.92}, "neighbours": {"Ba1": "12 O (6 at 2.92 and 6 at 2.95 Å) [BaO₁₂ cuboctahedron]", "Ba2": "12 O (6 at 2.96, 3 at 2.97 and 3 at 3.04 Å) [BaO₁₂ cuboctahedron]", "Ca": "6 O at 2.27 Å [CaO₆ octahedron]", "Ta": "6 O (3 at 1.91 and 3 at 2.10 Å) [TaO₆ octahedron]", "O1": "2 Ta at 2.10 Å (180° apart) and 4 Ba (2 at 2.95 and 2 at 2.97 Å)", "O2": "1 Ta at 1.91 Å, 1 Ca at 2.27 Å and 4 Ba (1 at 2.92, 2 at 2.96 and 1 at 3.04 Å)"}, "shortest_distances_of_other_pairs_Å": {"Ba–Ta": 3.61, "Ba–Ca": 3.62}, "lowest_mixture_of_other_formulas": [{"formula": "Ba5Ta4O15", "space_group": "P-3m1", "share_of_atoms": 0.533, "formation_energy_eV_per_atom": -3.315, "structure_is_from": "the Materials Project"}, {"formula": "Ba4Ta2O9", "space_group": "P6_3/m", "share_of_atoms": 0.333, "formation_energy_eV_per_atom": -3.232, "structure_is_from": "the Materials Project"}, {"formula": "CaO", "space_group": "Fm-3m", "share_of_atoms": 0.133, "formation_energy_eV_per_atom": -3.219, "structure_is_from": "the Materials Project"}], "energy_above_that_mixture_meV_per_atom": -70}, "notes_on_the_results": {"notes": ["A learned potential took the relaxation's first steps, and DFT finished it. Its relaxation looked for no distortion of lower symmetry, except any that an order of spins or orbitals brings. A separate calculation of its harmonic phonons, in the same method, gave an imaginary mode. That may mean that the crystal would distort at 0 K. These values are for the structure as given.", "Through its 12 O, Ba1 shares faces with 6 Ba, 2 Ca and 6 Ta, and corners with 12 Ba. Through its 12 O, Ba2 shares faces with 6 Ba, 3 Ca and 5 Ta, and corners with 12 Ba. Through its 6 O, Ca shares faces with 8 Ba, and corners with 6 Ta. Through its 6 O, Ta shares faces with 8 Ba, and corners with 3 Ca and 3 Ta (Ta–O–Ta 180°).", "No moments survive from a start with parallel spins.", "The band gap is indirect, from A to Γ. The least direct gap lies at Γ."]}, "run_times": {"relaxation_and_ground_state": ["r²SCAN single point, 3 runs (15 atoms): from 4 s (36 k-points) to 30 s (240 k-points) on 4 vCPUs (AMD EPYC), summing to 44 s.", "r²SCAN relaxation (15 atoms, 4×4×4 k-mesh, 5 steps): 12 s on 4 vCPUs (AMD EPYC).", "r²SCAN single point with band energies, 2 runs (15 atoms, 4×4×4 k-mesh): 6 s (bands at 7 k-points) and 9 s (bands at 39 k-points) on 4 vCPUs (AMD EPYC).", "r²SCAN+SOC single point with band energies (15 atoms, 36 k-points, bands at 8 k-points): 8 s on 16 vCPUs (AMD EPYC).", "Together these used 6.9 vCPU-minutes."]}}